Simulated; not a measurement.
{"formula": "Ba2Zr7O16", "space_group": "R-3", "property": "spin–orbit splittings at the band edges", "method": {"name": "r²SCAN with spin–orbit coupling", "program": "dft", "known_error": "In our tests on 11 semiconductors with no atom heavier than tellurium, r²SCAN's split-off energies were typically 5% under the measured ones (in Carrier and Wei, arXiv:cond-mat/0403409), while its gaps are usually too narrow, and its spin splittings have had only one test against measurement (Sakano et al., arXiv:1205.3005)."}, "notes": ["The bands, and so the gap, were made self-consistent with spin–orbit coupling, with no atom moved.", "The crystal has an inversion, which with time reversal keeps every level twofold, so no band's spins are split.", "Coordinates of k are in the reciprocal axes of the conventional cell.", "The remaining notes are on the crystal's structure and ground state.", "The gap in r²SCAN is typically 20 to 30% too narrow, by our tests."], "structure": {"cell": {"a": 6.479, "c": 27.197}, "sites": [["Ba", "6c", 0, 0, 0.3337], ["Zr", "3a", 0, 0, 0], ["Zr", "18f", 0.0021, 0.3689, 0.8837], ["O", "6c", 0, 0, 0.2342], ["O", "6c", 0, 0, 0.4315], ["O", "18f", 0.0054, 0.2693, 0.9551], ["O", "18f", 0.0132, 0.2889, 0.1374]], "relaxed_in": "r²SCAN", "starting_structure": "a calculated one from the Materials Project"}, "values": {"r²SCAN_gap_without_the_coupling_eV": 4.35, "r²SCAN_gap_with_the_coupling_eV": 4.35, "valence_top_at": "zone-boundary point k = (0, 0, 1.5)", "conduction_bottom_at": "near k = (0.33, 0.33, 0)", "valence_spin_splitting_meV": 0, "valence_spin_splitting_coefficient_α_eV_Å": 0, "conduction_spin_splitting_meV": 0, "conduction_spin_splitting_coefficient_α_eV_Å": 0}, "ground_state": {"method": "r²SCAN", "program": "dft", "energy_above_hull_meV_per_atom": 34, "magnetic_order": "none"}, "notes_on_the_results": {"notes": ["Without the coupling, neither edge is a threefold level that lies clear of the other bands, so no split-off energy is given."]}, "run_times": {"this_property": ["r²SCAN+SOC single point with band energies (25 atoms, 32 k-points, with a search for the band edges over many further k-points): 15 s on 16 vCPUs (AMD EPYC)."]}}